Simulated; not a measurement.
{"formula": "CuVP2S6", "space_group": "P1", "property": "effective masses", "method": {"name": "r²SCAN+rVV10 without spin–orbit coupling or phonons, as the bare bands' conductivity masses, averaged over each edge's carriers at 300 K", "program": "The DFT code and BoltzTraP2 26.3.1", "known_error": "We have no test on magnets or on bands as narrow as its electrons', whose masses depend strongly on the functional, and whose real carriers often hop as small polarons."}, "notes": ["A carrier's mass is the harmonic mean over directions.", "The distance to the next band is the least at one k-point, among the states within 0.1 eV of the edge.", "A density-of-states mass is that of one band with both spins which would hold as many carriers.", "The moments are held in their order, which a real crystal may have lost at 300 K. Another order, even of nearly the same energy, can halve or double a heavy mass.", "Coordinates of k are in the reciprocal axes of the conventional cell.", "The remaining notes are on the crystal's structure and ground state.", "Without a U, the gap in r²SCAN+rVV10 of a compound with moments on an open d shell can be several times too narrow.", "r²SCAN+rVV10 can choose the wrong magnetic order, or give one to a crystal that really has none."], "caution": "Some of these results are doubtful; see the notes after them.", "values": {"electron_mass_mₑ": 8.6, "electron_masses_by_direction_mₑ": {"at 20° from the normal to the bc plane": 5.6, "at 9° from b": 10, "at 9° from the normal to the ab plane": 14}, "electron_mass_within_layers_mₑ": 7.3, "electron_density_of_states_mass_mₑ": 5.3, "effective_density_of_conduction_states_at_300_K_per_cm3": 3e+20, "conduction_bottom_at": "zone-boundary point k = (0.5, 0, 0)", "distance_to_the_next_conduction_band_of_its_spin_eV": 0.87, "distance_to_the_conduction_bottom_of_the_other_spin_eV": 0.99, "hole_mass_mₑ": 2.7, "hole_masses_by_direction_mₑ": {"at 11° from [110]": 1.8, "at 16° from the normal to the ab plane": 3.1, "at 15° from [1−10]": 4.4}, "hole_mass_within_layers_mₑ": 2.6, "hole_density_of_states_mass_mₑ": 2.7, "effective_density_of_valence_states_at_300_K_per_cm3": 1.1e+20, "valence_top_at": "near k = (0.14, 0.25, −0.41)", "distance_to_the_next_valence_band_of_its_spin_eV": 0.18, "distance_to_the_valence_top_of_the_other_spin_eV": 0.46}, "structure": {"cell": {"a": 5.961, "b": 6.019, "c": 6.731, "alpha": 81.67, "beta": 73.09, "gamma": 59.56}, "sites": [["Cu", "1a", 0, 0, 0], ["V", "1a", 0.7071, 0.6831, 0.7711], ["P", "1a", 0.3437, 0.3401, 0.9496], ["P", "1a", 0.4522, 0.3355, 0.6113], ["S", "1a", 0.131, 0.3606, 0.5449], ["S", "1a", 0.3557, 0.9927, 0.0442], ["S", "1a", 0.5016, 0.6548, 0.5343], ["S", "1a", 0.6243, 0.3767, 0.0374], ["S", "1a", 0.7949, 0.9993, 0.5304], ["S", "1a", 0.9648, 0.6477, 0.0346]], "relaxed_in": "r²SCAN+rVV10", "starting_structure": "a calculated one from the Materials Project"}, "ground_state": {"method": "r²SCAN+rVV10", "program": "dft", "energy_above_hull_meV_per_atom": 18, "magnetic_order": "ferromagnetic", "kind_of_order_is_decided_in_this_method": false}, "notes_on_the_results": {"notes": ["HSE06 puts the valence top near k = (0.5, 0.25, −0.33), so the holes' masses may differ from these.", "The gap of these bands, 0.59 eV, is well under HSE06's, 1.91, but HSE06 can overstate the gaps of such compounds, so either may be the nearer.", "The real crystal may be a metal, without these band edges.", "The remaining notes are on the crystal's structure and ground state.", "The magnetic order is undecided, since the lowest states are too close to rank with confidence.", "The gap depends on the order: in r²SCAN+rVV10 and on the same k-points, another state, with opposed spins and no net moment, has a gap that is 0.08 eV wider."]}, "run_times": {"this_property": ["r²SCAN+rVV10 single point with band energies, 6 runs (10 atoms, 256 k-points, spin-polarised): from 28 s (bands at 1 k-point) to 72 s (bands at 320 k-points) on 16 vCPUs (AMD EPYC), summing to 4.9 min.", "BoltzTraP2, band interpolation and Boltzmann transport (10 atoms, 4 bands, 506 irreducible k-points): 11 s on 4 vCPUs (AMD EPYC).", "Together these used 79 vCPU-minutes."]}}